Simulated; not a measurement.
{"formula": "Mg6RuTe2", "space_group": "P-62m", "property": "plasma frequency and Fermi velocity", "method": {"name": "r²SCAN", "program": "The DFT code and BoltzTraP2 26.3.1", "known_error": "In our tests on 28 metals, its plasma frequencies missed the measured ones by 13% in the median and were mostly too high, most of all in the magnets Fe and FeSn, at 1.7 and 2.6 times the measured."}, "notes": ["BoltzTraP2 interpolated the bands from 108 irreducible k-points. The sums over the Fermi surface are at 300 K, without spin–orbit coupling. The plasma frequency is Drude's, unscreened. All electrons are taken to have one mean free path λ, which isn't calculated. Correlations that make electrons heavier are left out.", "These are the figures of the magnetic order that is given, and can change much with that order.", "The remaining notes are on the crystal's structure and ground state.", "The magnetic orders were compared without spin–orbit coupling, which is strong on Ru, and can change which is lowest.", "r²SCAN can give a metal moments that are too large, or that the real one lacks, and can choose the wrong order."], "caution": "The crystal's structure or ground state is in some doubt; see the notes after the results.", "values": {"plasma_frequency_eV": 1.71, "rms_fermi_velocity_1e5_m_per_s": 3.62, "resistivity_times_mean_free_path_1e-16_ohm_m2": 64.9, "lowest_plasma_frequency_eV": 1.68, "highest_plasma_frequency_eV": 1.75, "resistivity_times_mean_free_path_along_best_axis_1e-16_ohm_m2": 64.9, "resistivity_times_mean_free_path_along_worst_axis_1e-16_ohm_m2": 64.9, "spin_polarisation_of_current_percent": 27}, "structure": {"cell": {"a": 7.679, "c": 3.982}, "sites": [["Mg", "3f", 0.35, 0, 0], ["Mg", "3g", 0.7663, 0, 0.5], ["Ru", "1a", 0, 0, 0], ["Te", "2d", "1/3", "2/3", 0.5]], "relaxed_in": "r²SCAN", "starting_structure": "a calculated one from the Alexandria database"}, "ground_state": {"method": "r²SCAN", "program": "dft", "energy_above_hull_meV_per_atom": 119, "magnetic_order": "ferromagnetic", "kind_of_order_is_decided_in_this_method": false}, "notes_on_the_results": {"notes": ["The plasma frequency is 1.68 eV in the ab plane and 1.75 along c, with a root mean square of 1.71.", "The mean plasma frequency is 1.36 eV for the majority spin and 1.03 eV for the minority spin, which add in squares. In these sums the two spins have 0.12 and 0.08 states per eV and atom, with root-mean-square velocities of 3.71 and 3.47 × 10⁵ m/s. With one relaxation time, the current's spin polarisation is 27%, in favour of the majority spin.", "The remaining notes are on the crystal's structure and ground state.", "The magnetic order is undecided, since the lowest states are too close to rank with confidence."]}, "run_times": {"this_property": ["r²SCAN single point with band energies, 3 runs (9 atoms, 624 k-points, spin-polarised): from 26 s (bands at 108 k-points) to 55 s (bands at 320 k-points) on 16 vCPUs (Intel Xeon), summing to 1.8 min.", "BoltzTraP2, band interpolation and Boltzmann transport, 2 runs (9 atoms, 6 bands): 2 s (49 irreducible k-points) and 3 s (108 irreducible k-points) on 4 vCPUs (AMD EPYC).", "Together these used 29 vCPU-minutes."]}}